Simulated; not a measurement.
{"formula": "NaNpO3", "space_group": "Cc", "property": "magnetic ground state among collinear orders", "method": {"name": "r²SCAN+U (U = 1 eV on Np)", "program": "dft", "known_error": "Our tests don't give its error for the magnetic order of a compound of Np or Pu, and it can choose the wrong order, or give one to a crystal that really has none."}, "notes": ["The moments are spins alone, and a site's is that within a sphere whose radius is about 0.4 of its atom's shortest bond.", "A label such as O3 counts that element's sites, in the structure's order.", "The values with spin–orbit coupling rest on a further run, with no atom moved and the spins started along c. All the others leave it out. A small change in an actinide's spin doesn't show that the coupling matters little.", "The moments on neptunium are the spins alone, without the orbital moment, which opposes the spin and is usually as large or larger. The real moments on neptunium, and their order, may be quite different, or they may vanish.", "With spin–orbit coupling a gap in r²SCAN+U is usually too narrow, so it needn't be nearer the real one than the gap without."], "caution": "Some of these results are doubtful; see the notes after them.", "structure": {"cell": {"a": 9.882, "b": 5.898, "c": 5.859, "beta": 122.74}, "sites": [["Na", "4a", 0, 0.238, 0], ["Np", "4a", 0.2291, 0.25, 0.6874], ["O", "4a", 0.1785, 0.4341, 0.9207], ["O", "4a", 0.2694, 0.077, 0.4334], ["O", "4a", 0.4795, 0.3438, 0.9258]], "relaxed_in": "r²SCAN+U (U = 1 eV on Np)", "starting_structure": "a calculated one, made by putting other elements into a structure from the Materials Project or the Crystallography Open Database and relaxing it with the learned potential PET-OMat"}, "values": {"magnetic_order": "ferromagnetic", "kind_of_order_is_decided_in_this_method": false, "net_moment_μB_per_formula_unit": 2.0, "magnetisation_T": 0.32, "site_moments_μB": {"Np": 1.76, "O3": -0.06, "O1": -0.08, "O2": -0.09}, "with_spin_orbit": {"sizes_of_spin_moments_μB": {"Np": 1.64}, "net_spin_moment_μB_per_formula_unit": 1.89}, "without_it_on_the_same_k_points": {"sizes_of_spin_moments_μB": {"Np": 1.76}, "net_spin_moment_μB_per_formula_unit": 2.0}, "list_of_orders": [{"order": "spins opposed in 1/3 of the Np–Np pairs at 4.16 Å and all at 5.75 Å", "energy_meV_per_magnetic_atom": -0.3}, {"order": "parallel spins", "energy_meV_per_magnetic_atom": 0}, {"order": "spins opposed in half of the Np–Np pairs at 4.16 Å and 3/4 at 5.75 Å", "energy_meV_per_magnetic_atom": 4.4}, {"order": "spins opposed in half of the Np–Np pairs at 4.16 Å and half at 5.75 Å", "energy_meV_per_magnetic_atom": 9.2}, {"order": "spins opposed in all of the Np–Np pairs at 4.16 Å and none at 5.75 Å", "energy_meV_per_magnetic_atom": 18.1}]}, "ground_state": {"method": "r²SCAN+U", "program": "dft", "energy_above_hull_meV_per_atom": 59}, "notes_on_the_results": {"notes": ["By their coarse meshes of k-points, the list's energies can be several meV off.", "The crystal's relaxation began in space group R3c with 10 atoms in the primitive cell, and didn't keep that symmetry.", "Another structure of this formula, one built by analogy with a form of NaUO₃, in space group Pnma, lies 7 meV per atom below the crystal.", "The magnetic order is undecided, since the lowest states are too close to rank with confidence. One of them has opposed spins and no net moment, and the values are for another. The pairs that O bridges at over 140° are Np–O–Np at 4.16 Å (148 to 150°).", "No state is clearly lower than this one, of those found from 11 collinear starts. The list's distances and energies, per Np, are from rougher runs with fewer k-points, on the structure relaxed from parallel spins. With the full k-points, and relaxed only where that promised a gain, the best other state lies 0.2 meV per Np lower. That is so slight that parallel spins are shown by convention. The gap depends on the order: in r²SCAN+U and on the same k-points, another state, with opposed spins and no net moment, has a gap that is 0.33 eV wider. The list leaves out further states, from +9.4 up.", "The electrons with a U may settle in several states, and this is the lowest that a search found in this cell. The orbitals with a U have less symmetry than the starting structure, and the atoms were free to follow. An order of f orbitals can distort a crystal far more here than it really does."]}}